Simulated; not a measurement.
{"material": "amorphous SiO₂/largely crystalline HfO₂ with an oxide layer of 75% Ta and 25% Zr", "family": "dipole layers between amorphous silica and largely crystalline hafnia", "design": {"dopant": "Zr", "codopant": "Ta", "share": 75}, "added_cations_1e14_per_cm2": {"Ta": 5.44, "Zr": 1.81}, "method": "Learned potentials made this structure. NEP89 quenched the two films, and PET-MAD relaxed them, and then, with every mass set to 25 u, melted the middle of the stack at 5000 K, held it at 3200 K for 4.5 ps, cooled it to 1400 K in 9 ps and then to 100 K, and relaxed it. r²SCAN at 500 eV (PAW, Γ point, dipole correction) then relaxed it for up to 12 steps, towards 0.12 eV/Å. Atoms tagged 0 stayed where the potentials put them, and those tagged 2 moved as one body. The undoped stacks' and crystalline oxides' values were calculated beforehand in the DFT code, with the same PAW files. A threshold shift is the vacuum step of a blank, which is the same stack with a layer of HfO₂, less this stack's.", "check_against_measurements": "This method missed its check: for six elements, differences between mean shifts were 0.32 V off, where 0.25 was allowed and predicting no change gives 0.44. That supports a large change's direction, and not its size. The other quantities are unchecked. No measured shift was compared for Zr.", "limits": "There is no silicon channel, gate metal or fixed charge, and the layer was put at the interface by hand. The potentials have no explicit long-range electrostatics. PET-MAD's energies favour large dipoles more than r²SCAN's do, so it probably exaggerates differences between layers. The slab's free faces can set its gap. The melt's height is fixed by an assumed volume for each oxide, which the added thickness mostly repeats.", "note": "This is one small glass. Its step scatters from glass to glass by 0.6 to 1.2 V, depending on the layer, so only the mean of many is a prediction. A state's shares are as the DFT code divides it among the atoms, and another division would give other shares.", "zero_of_the_shifts": "The blank only adds HfO₂ to HfO₂, which should shift nothing, yet its vacuum step lies 0.26 ± 0.05 V from that of the stack with no layer, for an unknown cause. So the zero of these shifts is unsure by about that much, and those from the blank were mostly more negative than the measured ones. This layer's mean shift is negative from the blank and positive from the stack with no layer, so the calculation doesn't show which way it moves a threshold.", "threshold_shift_of_all_cells_V": {"mean": -0.092, "standard_error": 0.071, "cells": 126, "mean_from_the_stack_with_no_layer": 0.18}, "r2SCAN": {"vacuum_step_hafnia_less_silica_eV": -1.154, "slab_gap_eV": 3.682, "highest_filled_state_shares": {"O": 0.93, "Si": 0.0, "Hf": 0.06, "Ta": 0.0, "Zr": 0.0}, "lowest_empty_state_shares": {"O": 0.34, "Si": 0.01, "Hf": 0.01, "Ta": 0.62, "Zr": 0.02}, "threshold_shift_V": -0.521, "largest_force_left_eV_per_angstrom": 0.071, "dopants": {"Ta": {"effective_coordination_number": 5.18, "oxygen_bond_angstrom": 1.952, "share_of_its_oxygens_on_Si": 0.38, "share_of_its_oxygens_on_Hf": 0.45}, "Zr": {"effective_coordination_number": 5.22, "oxygen_bond_angstrom": 2.094, "share_of_its_oxygens_on_Si": 0.2, "share_of_its_oxygens_on_Hf": 0.6}}, "Si_O_Si_bridges": 41, "oxygens_on_one_Si": 14, "O_O_bonds": 0}, "structure_from_the_learned_potentials": {"cell_angstrom": [10.5, 10.5, 30.0], "elements": "O O O Si O O O Si Si Si O O O O Si O O O O O O O O O O Si Si O O O Si Si O Si O O Si O O O Si Si Si O Si O O Si O O O O O O O O Si O Si O O Si Si O Si O Si Si O Si O O O Hf O O Hf O O Hf O O O Hf O O Hf Hf Hf O O Hf Hf O O O Hf Hf O O O O O O O Hf O Hf Hf Hf O O O O O O O Hf O O Hf O O Hf O Hf O O O Hf Hf O Hf O O O O O O O O Hf Hf O O O O O O Ta O O O O O O O Zr O Ta Ta O Ta O Zr O O O O Ta Ta", "tags": "100111011010110110000010100110101110001000001010011100100010110000110111221221111112122221112211212222122111121212221111221121111111212112222121111111111111111111111111111", "positions_angstrom": [[4.147, 2.194, 17.114], [8.244, 7.063, 5.328], [1.873, 1.411, 7.147], [5.756, 3.552, 11.399], [2.512, 0.715, 12.041], [2.318, 6.05, 10.277], [1.326, 9.439, 7.416], [7.501, 6.017, 11.303], [10.309, 2.935, 9.747], [7.905, 9.722, 8.623], [6.43, 1.118, 14.531], [9.821, 8.393, 6.606], [7.243, 7.592, 11.602], [4.434, 3.99, 15.137], [4.308, 3.884, 6.536], [0.173, 10.176, 11.546], [8.421, 0.807, 12.749], [9.495, 9.501, 8.953], [7.973, 9.884, 5.412], [5.726, 4.216, 5.813], [7.394, 2.097, 5.68], [3.8, 10.243, 7.641], [2.524, 1.131, 14.692], [7.485, 3.846, 7.729], [7.574, 5.884, 9.676], [7.238, 3.66, 6.117], [0.405, 1.994, 6.896], [1.192, 3.514, 10.427], [8.713, 5.48, 12.264], [1.698, 5.361, 7.883], [6.325, 8.887, 11.233], [2.68, 9.256, 8.264], [4.109, 3.742, 10.902], [1.781, 9.934, 11.341], [9.629, 1.952, 10.827], [7.784, 0.582, 7.742], [1.443, 4.853, 6.352], [3.001, 4.612, 5.842], [6.266, 5.024, 11.755], [8.394, 4.509, 5.338], [8.338, 4.94, 8.587], [3.43, 1.327, 7.537], [1.965, 6.646, 8.822], [0.536, 7.417, 8.879], [8.849, 0.431, 17.078], [4.382, 4.26, 8.14], [9.382, 4.222, 9.565], [0.031, 8.687, 8.009], [7.431, 8.528, 7.585], [2.289, 9.728, 9.805], [6.12, 2.351, 12.398], [0.348, 1.653, 13.238], [0.649, 3.451, 6.26], [0.347, 5.81, 5.549], [6.935, 9.614, 9.904], [4.195, 2.248, 6.449], [9.213, 5.822, 5.864], [9.158, 5.789, 7.491], [6.82, 0.921, 12.994], [9.852, 1.128, 6.016], [2.178, 8.6, 12.179], [1.99, 1.676, 13.271], [8.248, 0.815, 6.189], [3.086, 7.684, 8.203], [8.273, 8.459, 6.169], [10.147, 2.132, 8.292], [8.522, 5.262, 13.898], [4.56, 3.244, 9.365], [3.798, 1.894, 9.009], [9.882, 1.004, 12.103], [9.951, 0.28, 18.304], [4.811, 8.253, 11.178], [9.246, 1.074, 22.396], [5.322, 9.911, 23.097], [7.764, 2.615, 19.666], [4.048, 2.768, 24.295], [5.521, 6.231, 22.784], [2.562, 9.641, 20.361], [9.617, 7.968, 21.95], [1.073, 6.251, 19.137], [7.444, 4.124, 14.185], [2.564, 2.699, 20.449], [5.101, 2.648, 20.544], [2.942, 7.794, 24.041], [7.682, 5.571, 19.573], [1.154, 4.444, 22.602], [5.415, 2.698, 22.754], [7.876, 1.031, 23.933], [0.484, 6.44, 22.584], [6.363, 8.293, 16.046], [5.073, 0.659, 18.968], [9.0, 0.943, 19.991], [2.702, 4.447, 23.904], [3.502, 9.748, 24.49], [9.037, 3.953, 22.142], [7.287, 7.048, 21.735], [0.083, 2.642, 22.861], [6.142, 3.022, 15.12], [6.121, 8.179, 23.586], [6.97, 6.019, 24.282], [3.908, 4.351, 22.259], [6.436, 4.417, 22.377], [4.964, 8.116, 18.669], [8.836, 9.552, 23.895], [1.247, 8.389, 23.132], [6.048, 6.284, 18.388], [10.114, 5.878, 20.61], [3.522, 1.017, 20.279], [9.092, 4.12, 20.077], [8.097, 7.653, 23.456], [0.167, 10.22, 20.456], [9.244, 2.701, 24.414], [6.103, 3.063, 9.873], [1.571, 2.777, 24.467], [1.672, 6.202, 24.345], [1.226, 0.785, 22.926], [8.012, 9.691, 20.479], [6.32, 9.582, 19.284], [10.241, 2.48, 20.534], [2.607, 7.356, 14.659], [10.333, 9.881, 22.333], [3.975, 7.821, 22.383], [10.237, 7.37, 15.571], [6.044, 2.401, 18.542], [6.259, 0.088, 24.672], [3.788, 4.267, 20.225], [4.887, 6.159, 20.423], [6.848, 3.096, 16.885], [2.322, 0.756, 18.586], [3.68, 7.924, 20.296], [4.4, 8.014, 15.899], [10.22, 4.521, 18.288], [8.008, 4.345, 23.78], [2.255, 7.883, 18.581], [6.539, 0.97, 22.368], [2.04, 6.603, 20.885], [8.028, 6.758, 14.354], [6.769, 2.784, 24.263], [9.4, 6.077, 23.792], [3.925, 0.972, 22.419], [4.127, 6.059, 24.303], [8.595, 7.401, 20.166], [2.801, 1.167, 24.065], [2.56, 4.944, 18.705], [3.659, 5.764, 12.504], [1.075, 5.653, 12.899], [5.201, 9.424, 20.952], [6.213, 10.094, 12.308], [1.599, 5.198, 16.134], [1.013, 6.324, 14.775], [1.358, 9.915, 16.883], [4.53, 6.219, 16.859], [8.726, 9.559, 16.262], [7.514, 0.588, 18.113], [2.41, 3.206, 12.937], [5.082, 4.279, 18.51], [4.894, 8.105, 13.939], [10.422, 3.558, 16.519], [7.628, 6.136, 16.964], [8.115, 7.647, 16.028], [3.729, 7.602, 12.63], [10.299, 7.964, 18.981], [2.187, 4.68, 11.712], [3.955, 9.892, 16.414], [3.471, 4.2, 16.844], [1.679, 2.727, 16.653], [7.414, 7.971, 18.639], [9.874, 4.806, 14.764], [9.316, 1.855, 16.412], [2.742, 0.812, 16.611], [1.172, 9.563, 18.766]]}, "structure_after_r2SCAN": {"cell_angstrom": [10.5, 10.5, 30.0], "elements": "O O O Si O O O Si Si Si O O O O Si O O O O O O O O O O Si Si O O O Si Si O Si O O Si O O O Si Si Si O Si O O Si O O O O O O O O Si O Si O O Si Si O Si O Si Si O Si O O O Hf O O Hf O O Hf O O O Hf O O Hf Hf Hf O O Hf Hf O O O Hf Hf O O O O O O O Hf O Hf Hf Hf O O O O O O O Hf O O Hf O O Hf O Hf O O O Hf Hf O Hf O O O O O O O O Hf Hf O O O O O O Ta O O O O O O O Zr O Ta Ta O Ta O Zr O O O O Ta Ta", "tags": "100111011010110110000010100110101110001000001010011100100010110000110111221221111112122221112211212222122111121212221111221121111111212112222121111111111111111111111111111", "positions_angstrom": [[4.357, 2.144, 16.902], [8.244, 7.063, 5.328], [1.873, 1.411, 7.147], [5.805, 3.538, 11.376], [2.501, 0.802, 11.855], [2.385, 6.088, 10.26], [1.326, 9.439, 7.416], [7.532, 6.035, 11.241], [10.348, 2.961, 9.729], [7.905, 9.722, 8.623], [6.58, 1.047, 14.474], [9.821, 8.393, 6.606], [7.247, 7.596, 11.565], [4.629, 3.918, 14.866], [4.308, 3.884, 6.536], [0.197, 10.13, 11.494], [8.444, 0.711, 12.611], [9.495, 9.501, 8.953], [7.973, 9.884, 5.412], [5.726, 4.216, 5.813], [7.394, 2.097, 5.68], [3.8, 10.243, 7.641], [2.721, 1.056, 14.461], [7.485, 3.846, 7.729], [7.554, 5.912, 9.616], [7.238, 3.66, 6.117], [0.405, 1.994, 6.896], [1.243, 3.574, 10.342], [8.82, 5.522, 12.097], [1.698, 5.361, 7.883], [6.3, 8.865, 11.188], [2.68, 9.256, 8.264], [4.151, 3.732, 10.901], [1.807, 9.938, 11.303], [9.73, 1.978, 10.838], [7.784, 0.582, 7.742], [1.443, 4.853, 6.352], [3.001, 4.612, 5.842], [6.338, 5.002, 11.71], [8.394, 4.509, 5.338], [8.338, 4.94, 8.587], [3.43, 1.327, 7.537], [1.965, 6.646, 8.822], [0.536, 7.417, 8.879], [9.065, 0.358, 16.772], [4.382, 4.26, 8.14], [9.37, 4.217, 9.568], [0.031, 8.687, 8.009], [7.431, 8.528, 7.585], [2.298, 9.714, 9.782], [6.183, 2.34, 12.393], [0.385, 1.564, 13.234], [0.649, 3.451, 6.26], [0.347, 5.81, 5.549], [6.926, 9.621, 9.886], [4.195, 2.248, 6.449], [9.213, 5.822, 5.864], [9.158, 5.789, 7.491], [6.867, 0.852, 12.923], [9.852, 1.128, 6.016], [2.247, 8.667, 12.197], [2.025, 1.673, 13.153], [8.248, 0.815, 6.189], [3.086, 7.684, 8.203], [8.273, 8.459, 6.169], [10.147, 2.132, 8.292], [8.708, 5.288, 13.729], [4.578, 3.233, 9.36], [3.798, 1.894, 9.009], [9.93, 0.956, 12.059], [10.165, 0.146, 17.987], [4.802, 8.223, 11.103], [9.515, 0.964, 22.058], [5.591, 9.8, 22.759], [7.988, 2.52, 19.385], [4.317, 2.658, 23.956], [5.79, 6.121, 22.446], [2.812, 9.509, 20.015], [9.882, 7.864, 21.609], [1.32, 6.16, 18.801], [7.665, 4.12, 13.992], [2.809, 2.577, 20.197], [5.335, 2.526, 20.212], [3.211, 7.683, 23.703], [7.93, 5.492, 19.252], [1.423, 4.334, 22.263], [5.684, 2.587, 22.416], [8.145, 0.921, 23.594], [0.753, 6.33, 22.246], [6.507, 8.226, 15.864], [5.315, 0.519, 18.654], [9.235, 0.849, 19.681], [2.971, 4.336, 23.566], [3.772, 9.638, 24.151], [9.31, 3.844, 21.811], [7.551, 6.942, 21.394], [0.352, 2.532, 22.523], [6.353, 3.004, 14.886], [6.39, 8.069, 23.248], [7.239, 5.908, 23.943], [4.177, 4.241, 21.92], [6.705, 4.306, 22.039], [5.241, 7.988, 18.293], [9.105, 9.442, 23.556], [1.516, 8.278, 22.793], [6.262, 6.085, 18.07], [10.361, 5.777, 20.279], [3.759, 0.901, 19.964], [9.326, 4.02, 19.753], [8.366, 7.542, 23.118], [0.42, 10.142, 20.133], [9.513, 2.59, 24.076], [6.124, 3.025, 9.853], [1.84, 2.666, 24.128], [1.941, 6.092, 24.007], [1.495, 0.675, 22.588], [8.25, 9.551, 20.123], [6.582, 9.463, 18.905], [10.482, 2.379, 20.166], [2.711, 7.39, 14.587], [10.602, 9.771, 21.994], [4.244, 7.711, 22.044], [10.392, 7.259, 15.712], [6.271, 2.279, 18.247], [6.528, -0.022, 24.334], [4.016, 4.149, 19.919], [5.124, 6.051, 20.107], [7.087, 3.037, 16.637], [2.504, 0.697, 18.318], [3.949, 7.809, 19.959], [4.54, 7.965, 15.827], [10.438, 4.451, 17.976], [8.277, 4.234, 23.441], [2.526, 7.771, 18.193], [6.808, 0.859, 22.029], [2.288, 6.521, 20.541], [8.303, 6.788, 14.218], [7.038, 2.673, 23.924], [9.669, 5.967, 23.454], [4.194, 0.861, 22.08], [4.396, 5.949, 23.965], [8.852, 7.304, 19.831], [3.07, 1.057, 23.727], [2.773, 4.812, 18.433], [3.742, 5.73, 12.467], [1.161, 5.769, 12.787], [5.472, 9.278, 20.587], [6.164, 10.079, 12.254], [1.8, 5.142, 15.923], [1.119, 6.348, 14.71], [1.592, 9.84, 16.579], [4.671, 6.084, 16.61], [8.884, 9.518, 15.929], [7.746, 0.52, 17.82], [2.35, 3.238, 12.906], [5.32, 4.18, 18.229], [5.001, 8.051, 13.843], [10.623, 3.483, 16.232], [7.687, 5.924, 16.63], [8.25, 7.594, 15.953], [3.761, 7.578, 12.605], [10.578, 7.889, 18.714], [2.24, 4.713, 11.668], [4.207, 9.894, 16.225], [3.669, 4.129, 16.564], [1.884, 2.66, 16.364], [7.784, 7.887, 18.173], [10.069, 4.806, 14.561], [9.527, 1.789, 16.137], [2.955, 0.769, 16.369], [1.404, 9.456, 18.449]]}, "run_times": ["melt and quench of 2 cells with the learned potential PET-MAD, 64 runs (171 atoms): 2,105 to 7,622 s each on 4 vCPUs (AMD EPYC, Intel Xeon).", "r²SCAN relaxation, 127 runs (171 atoms): 131 to 678 s each on 16 vCPUs (AMD EPYC, Intel Xeon).", "HSE06 single point, 4 runs (171 atoms): 549 to 724 s each on 16 vCPUs (AMD EPYC)."]}